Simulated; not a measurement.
{"formula": "TbNi(SO4)(OH)3", "space_group": "Pnma", "property": "magnetic ground state among collinear orders", "method": {"name": "r²SCAN+U (U = 2.4 eV on Ni)", "program": "our DFT code", "known_error": "On oxides and halides with a U in our tests, it told rightly whether a magnet has a net moment or is an antiferromagnet in 158 of 184, missed measured ordered moments by 0.3 μB on average, and gave an order to 10 of 11 that really have none. Its competing phases and elements may have used any of our builds. Put on one zero, their energies agreed within 0.13 meV per atom in nine of ten, but about one magnetic run in fifty ended in another state."}, "notes": ["The moments are spins alone, and a site's is that within a sphere whose radius is about 0.4 of its atom's shortest bond.", "Tb is calculated as trivalent, with its 4f electrons held in the core, so their moment and levels are left out. Its PAW file is pslibrary's, regenerated with an added f projector that was set by agreement with VASP.", "Tb's filled 4f level can really lie above the anions' bands, and narrow the gap greatly.", "In our tests on oxides of divalent Mn or Ni, the gap in r²SCAN with a U was mostly too narrow, by up to 1.8 eV."], "caution": "Some of these results are doubtful; see the notes after them.", "values": {"magnetic_order_without_4f_moments": "antiferromagnetic", "kind_of_order_is_decided_in_this_method": true, "net_moment_without_4f_moments_μB_per_formula_unit": 0.0, "site_moments_without_4f_moments_μB": {"Ni": [1.71, -1.71]}, "list_of_orders": [{"order": "spins opposed in all of the Ni–Ni pairs at 3.61 Å, half at 6.23 Å and all at 6.99 Å", "energy_meV_per_magnetic_atom": -7.0}, {"order": "the ground state's order (spins opposed in all of the Ni–Ni pairs at 3.61 Å, all at 6.23 Å and none at 6.99 Å)", "energy_meV_per_magnetic_atom": -7.0}, {"order": "spins opposed in all of the Ni–Ni pairs at 3.61 Å, half at 6.23 Å and none at 6.99 Å", "energy_meV_per_magnetic_atom": -7.0}, {"order": "spins opposed in all of the Ni–Ni pairs at 3.61 Å, none at 6.23 Å and none at 6.99 Å", "energy_meV_per_magnetic_atom": -6.9}, {"order": "parallel spins", "energy_meV_per_magnetic_atom": 0}]}, "structure": {"cell": {"a": 6.993, "b": 7.228, "c": 10.315}, "sites": [["Tb", "4c", 0.2403, 0.25, 0.1967], ["Ni", "4a", 0, 0, 0], ["H", "4c", 0.2291, 0.25, 0.925], ["H", "8d", 0.0227, 0.0498, 0.7629], ["S", "4c", 0.1205, 0.25, 0.5541], ["O", "4c", 0.0525, 0.25, 0.4171], ["O", "4c", 0.1264, 0.25, 0.9886], ["O", "4c", 0.4607, 0.25, 0.8535], ["O", "8d", 0.0461, 0.5657, 0.8085], ["O", "8d", 0.237, 0.0815, 0.576]], "relaxed_in": "r²SCAN+U (U = 2.4 eV on Ni)", "starting_structure": "a measured one from the Crystallography Open Database"}, "ground_state": {"method": "r²SCAN+U", "program": "our DFT code", "energy_above_hull_meV_per_atom": 0}, "notes_on_the_results": {"notes": ["By their coarse meshes of k-points, the list's energies can be several meV off.", "Spins are opposed in all of the Ni–Ni pairs at 3.61 Å. The spins form alternating (011) layers, 3.0 Å apart.", "This is the lowest state found from 15 collinear starts. The list's distances and energies, per Ni, are from rougher runs with fewer k-points, on the structure relaxed from parallel spins. With the full k-points, and relaxed only where that promised a gain, this state lies 7.0 meV per Ni below parallel spins. Relaxing this order promised next to no gain, so its structure is the one to which the parallel start relaxed. The list leaves out further states, from −3.5 up."]}}